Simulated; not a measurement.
{"formula": "K2AgBr4", "space_group": "P4/mmm", "property": "relaxed structure and formation energy", "method": {"name": "r²SCAN+rVV10", "program": "dft"}, "notes": ["A learned potential took the relaxation's first steps, and DFT finished it. No distortion of lower symmetry was looked for, except any that an order of spins or orbitals brings, so the crystal may be unstable against one.", "The hull is built from a list of measured and predicted phases of these elements, in the same method. Most of those were relaxed by a learned potential and then loosely by DFT, which in a few left the potential's cell as it was.", "In our tests the cohesive energies of 22 transition metals missed by 0.4 eV per atom on average, and a compound carries its elements' errors in proportion.", "The formation energy is relative to bcc K, fcc Ag and solid Br₂.", "Our list of phases has no other structure of this formula, so none was compared.", "Its gap is called direct or indirect in the zone of the magnetic cell, which is twice as large as the crystal's primitive cell and folds its bands.", "r²SCAN+rVV10 can choose the wrong magnetic order, or give one to a crystal that really has none."], "caution": "Some of these results are doubtful; see the notes after them.", "structure": {"cell": {"a": 7.431, "c": 4.167}, "sites": [["K", "2e", 0, 0.5, 0.5], ["Ag", "1a", 0, 0, 0], ["Br", "4j", 0.2458, 0.2458, 0]], "relaxed_in": "r²SCAN+rVV10", "before_relaxation": {"source": "a calculated one, made by putting other elements into a structure from the Materials Project or the Crystallography Open Database and relaxing it with the learned potential PET-OMat", "space_group": "P4/mmm", "cell": {"a": 7.618, "c": 4.398}, "sites": [["K", "2e", 0, 0.5, 0.5], ["Ag", "1a", 0, 0, 0], ["Br", "4j", 0.2416, 0.2416, 0]]}}, "values": {"formation_energy_eV_per_atom": -1.256, "energy_above_hull_meV_per_atom": 33, "cohesive_energy_eV_per_atom": 2.82, "band_gap_eV": 0.37, "gap_is_direct": false, "least_direct_gap_eV": 0.46, "density_g_per_cm3": 3.65, "volume_Å3_per_atom": 32.87, "magnetic_order": "antiferromagnetic", "kind_of_order_is_decided_in_this_method": true, "net_moment_μB_per_formula_unit": 0.0, "dimensions_of_bonding": 3, "is_polar": false, "nearest_neighbours_Å": {"Ag–Br": 2.58, "K–Br": 3.35}, "neighbours": {"K": "8 Br at 3.35 Å [KBr₈ cube]", "Ag": "4 Br at 2.58 Å [AgBr₄ square]", "Br": "1 Ag at 2.58 Å and 4 K at 3.35 Å"}, "lowest_mixture_of_other_formulas": [{"formula": "KAgBr3", "space_group": "Pnma", "share_of_atoms": 0.714, "formation_energy_eV_per_atom": -1.013, "structure_is_from": "Alexandria"}, {"formula": "KBr", "space_group": "Fm-3m", "share_of_atoms": 0.286, "formation_energy_eV_per_atom": -1.979, "structure_is_from": "the Materials Project"}], "energy_above_that_mixture_meV_per_atom": 33}, "notes_on_the_results": {"notes": ["The relaxed crystal is itself among the listed phases, one from Alexandria.", "In r²SCAN+rVV10, a gap as narrow as this crystal's is often half the real one, or less."], "on_the_method": {"known_error": "On compounds with a large volume per atom in our tests, it missed measured formation enthalpies by 0.06 eV per atom and volumes by 1.7% on average. Its competing phases and elements may have used any of our builds. Put on one zero, their energies agreed within 0.13 meV per atom in nine of ten, but about one magnetic run in fifty ended in another state."}}, "run_times": {"relaxation_and_ground_state": ["The learned potential PET-MAD, first guess at the structure, which DFT may not use (7 atoms): 11 s on 4 vCPUs (AMD EPYC).", "r²SCAN+rVV10 single point, 13 runs: from 4 s (7 atoms, 108 k-points, light settings) to 25 s (14 atoms, 96 k-points, spin-polarised) on 4 vCPUs, summing to 2.9 min.", "r²SCAN+rVV10 relaxation (7 atoms, 160 k-points, 5 steps): 15 s on 4 vCPUs (Intel Xeon 6975P-C).", "r²SCAN+rVV10 single point with band energies, 2 runs (14 atoms, 96 k-points, spin-polarised): 31 s (bands at 38 k-points) and 36 s (bands at 9 k-points) on 4 vCPUs.", "Together these used 18 vCPU-minutes."]}}